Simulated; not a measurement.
{"material": "amorphous SiO₂/largely crystalline HfO₂ with an oxide layer of 50% Yb and 50% Zr, at 3.6×10¹⁴ cations/cm²", "family": "thinner and thicker dipole layers between amorphous silica and largely crystalline hafnia", "design": {"dopant": "Zr", "codopant": "Yb", "share": 50, "cations": 4}, "added_cations_1e14_per_cm2": {"Yb": 1.81, "Zr": 1.81}, "method": "Learned potentials made this structure. NEP89 quenched the two films, and PET-MAD relaxed them, and then, with every mass set to 25 u, melted the middle of the stack at 5000 K, held it at 3200 K for 4.5 ps, cooled it to 1400 K in 9 ps and then to 100 K, and relaxed it. r²SCAN in VASP at 420 eV (PAW, Γ point, dipole correction) then relaxed it for up to 12 steps, towards 0.12 eV/Å. Atoms tagged 0 stayed where the potentials put them, and those tagged 2 moved as one body. A threshold shift is the vacuum step of a blank, which is the same stack with a layer of HfO₂, less this stack's. The learned potential is poor for open 4f shells, so it melted Lu in place of Yb, and only the DFT relaxation tells the two apart. There Yb is trivalent, with its 4f electrons held in the core, so their levels are left out of the gap. Our DFT code has no PAW file of Eu, Gd or Yb with 4f in the core, so VASP calculated these cells. The undoped ones are our DFT code's. The blank's layer has as many cations as this one. What HSE06 adds to the blank is taken from a blank with eight. No cell was tested for whether bonds still join the silica to the hafnia.", "check_against_measurements": "At this dose the method failed its check. With La, Al and Y, mean shifts from the blank were 0.165 V off, where predicting no shift gives 0.166, though the three came out in the measured order. From the stack with no layer, which wasn't the check's zero, they were 0.05 V off. The measured values were interpolated or scaled from other doses, and the other elements and quantities are unchecked at this one. No measured shift was compared for Yb. No measured shift was compared for Zr.", "limits": "There is no silicon channel, gate metal or fixed charge, and the layer was put at the interface by hand. The potentials have no explicit long-range electrostatics. PET-MAD's energies favour large dipoles more than r²SCAN's do, so it probably exaggerates differences between layers. The slab's free faces can set its gap. The melt's height is fixed by an assumed volume for each oxide, which the added thickness mostly repeats.", "note": "This is one small glass. Its step scatters from glass to glass by 0.6 to 1.2 V, depending on the layer, so only the mean of many is a prediction. A state's shares are of its weight inside VASP's PAW spheres, and another division would give other shares.", "zero_of_the_shifts": "The blank only adds HfO₂ to HfO₂, which should shift nothing, yet its vacuum step lies 0.21 ± 0.05 V from that of the stack with no layer, for an unknown cause. So the zero of these shifts is unsure by about that much, and those from the blank were mostly more negative than the measured ones. This layer's mean shift is negative from the blank and positive from the stack with no layer, so the calculation doesn't show which way it moves a threshold.", "threshold_shift_of_all_cells_V": {"mean": -0.121, "standard_error": 0.069, "cells": 128, "mean_from_the_stack_with_no_layer": 0.092}, "r2SCAN": {"vacuum_step_hafnia_less_silica_eV": -1.456, "slab_gap_eV": 3.831, "highest_filled_state_shares": {"O": 0.91, "Si": 0.0, "Hf": 0.05, "Zr": 0.0, "Yb": 0.04}, "lowest_empty_state_shares": {"O": 0.14, "Si": 0.0, "Hf": 0.81, "Zr": 0.04, "Yb": 0.0}, "threshold_shift_V": 0.127, "largest_force_left_eV_per_angstrom": 0.624, "dopants": {"Yb": {"effective_coordination_number": 4.3, "oxygen_bond_angstrom": 2.172, "share_of_its_oxygens_on_Si": 0.44, "share_of_its_oxygens_on_Hf": 0.67}, "Zr": {"effective_coordination_number": 6.1, "oxygen_bond_angstrom": 2.115, "share_of_its_oxygens_on_Si": 0.15, "share_of_its_oxygens_on_Hf": 0.92}}, "Si_O_Si_bridges": 44, "oxygens_on_one_Si": 8, "O_O_bonds": 0}, "structure_from_the_learned_potentials": {"cell_angstrom": [10.5, 10.5, 28.0], "elements": "O Si O O Si O O O Si O O O Si Si O O Si O O Si Si Si O O O O O O O Si Si O O Si O Si Si O Si O O O O O O O Si O O Si O Si O Si O Si O O O Si O O O Si O O Si Si O O O O O O Hf O O Hf O Hf O Hf O O Hf O O O O O O Hf O O Hf Hf O O Hf O Hf O O O O O O Hf Hf Hf O Hf O Hf Hf O Hf O O O O Hf O O O Hf Hf O O Hf O O O Hf O O Hf O O O Hf O O O O Zr O O Yb Yb O O O Zr O", "tags": "11101001111001111000000001101101110011010000100011111010011010010000101122212222121121212211212111112211211111222112112211221221122212111222122111111111111", "positions_angstrom": [[9.859, 7.014, 12.237], [1.683, 8.925, 15.627], [5.99, 6.184, 9.171], [5.727, 4.44, 7.407], [4.766, 8.819, 11.514], [9.86, 3.636, 6.008], [4.069, 10.345, 7.746], [7.754, 7.654, 10.631], [2.014, 0.939, 14.24], [6.829, 3.811, 9.744], [5.165, 8.284, 12.948], [3.89, 1.062, 5.404], [5.192, 7.603, 6.192], [6.004, 0.989, 10.951], [0.913, 4.427, 9.566], [3.254, 5.718, 9.162], [1.635, 5.838, 9.266], [2.062, 2.992, 5.756], [9.553, 6.292, 6.166], [6.739, 4.906, 8.565], [4.602, 10.347, 6.201], [10.162, 10.208, 6.634], [0.714, 2.523, 7.944], [4.682, 3.587, 5.32], [3.867, 2.398, 7.662], [8.199, 8.848, 13.118], [2.243, 1.372, 12.662], [0.279, 1.008, 5.836], [8.78, 2.1, 9.047], [8.471, 8.604, 9.48], [3.622, 2.554, 6.043], [1.27, 6.774, 10.526], [4.796, 1.556, 11.972], [8.816, 8.211, 11.811], [6.201, 0.14, 6.369], [4.479, 6.776, 9.036], [0.79, 6.287, 12.004], [0.434, 2.061, 10.441], [4.22, 1.172, 8.688], [3.148, 1.222, 9.951], [7.399, 4.626, 5.432], [4.439, 8.884, 5.494], [8.222, 4.952, 7.879], [5.248, 6.187, 5.397], [5.657, 1.315, 9.393], [1.017, 6.368, 7.873], [5.783, 4.693, 5.815], [9.318, 7.638, 8.501], [0.694, 4.588, 12.083], [0.217, 3.673, 10.814], [3.435, 9.774, 11.635], [3.301, 0.866, 11.549], [0.673, 1.584, 14.911], [8.778, 4.847, 6.332], [6.003, 9.896, 11.126], [7.301, 9.563, 6.871], [8.658, 9.953, 6.093], [3.377, 1.293, 15.102], [1.899, 6.563, 13.097], [10.303, 7.266, 7.257], [7.361, 1.779, 11.298], [10.142, 0.188, 8.188], [4.367, 7.405, 7.562], [8.016, 2.86, 10.256], [7.586, 9.566, 8.474], [0.325, 8.695, 6.603], [10.347, 1.604, 8.955], [0.586, 2.57, 6.328], [9.102, 3.779, 11.021], [6.732, 8.081, 6.469], [9.415, 9.302, 10.656], [4.431, 7.854, 10.248], [8.77, 9.405, 20.666], [5.271, 6.682, 20.865], [1.772, 8.156, 22.251], [7.04, 0.107, 19.04], [3.513, 1.76, 22.675], [0.018, 0.32, 21.145], [5.264, 4.152, 20.668], [0.018, 5.568, 21.152], [1.378, 7.357, 18.143], [5.273, 8.155, 22.255], [3.425, 5.254, 19.032], [9.115, 7.63, 17.555], [7.019, 0.318, 21.152], [8.544, 5.153, 16.799], [7.017, 1.758, 22.68], [3.459, 0.126, 18.898], [0.021, 9.451, 22.618], [1.769, 6.681, 20.863], [3.489, 6.473, 15.469], [8.724, 3.944, 18.603], [1.768, 1.432, 20.859], [5.231, 2.755, 16.576], [8.765, 2.904, 22.256], [1.886, 9.231, 18.51], [6.538, 0.928, 14.861], [5.277, 5.707, 17.291], [6.983, 1.308, 16.76], [3.81, 8.034, 18.815], [1.765, 2.904, 22.252], [7.024, 9.451, 22.628], [3.702, 2.842, 18.649], [1.818, 2.034, 17.32], [3.52, 7.012, 22.675], [0.862, 7.542, 15.532], [8.795, 2.498, 16.199], [3.742, 1.439, 17.14], [2.218, 5.331, 14.607], [8.766, 4.078, 15.069], [0.017, 1.757, 22.676], [3.519, 5.569, 21.15], [8.77, 6.682, 20.864], [3.323, 6.62, 17.406], [1.779, 3.75, 18.548], [8.768, 1.435, 20.863], [0.057, 6.31, 16.944], [7.012, 3.998, 14.309], [3.523, 9.454, 22.626], [0.022, 7.009, 22.679], [0.028, 10.273, 19.004], [8.664, 9.349, 18.561], [5.276, 9.402, 20.67], [5.269, 1.431, 20.866], [7.099, 5.288, 19.06], [8.772, 8.155, 22.253], [7.018, 5.567, 21.153], [10.447, 5.221, 18.877], [2.988, 8.799, 16.62], [3.518, 0.318, 21.149], [7.008, 4.2, 22.63], [1.775, 9.403, 20.665], [3.447, 3.934, 14.118], [5.265, 2.906, 22.254], [10.298, 2.693, 18.45], [6.867, 8.104, 18.678], [5.278, 9.354, 18.635], [8.759, 4.154, 20.671], [7.023, 7.008, 22.68], [1.765, 4.153, 20.669], [5.335, 4.077, 18.478], [0.011, 4.2, 22.626], [3.514, 4.203, 22.626], [7.053, 2.815, 18.316], [5.333, 0.107, 17.072], [7.091, 6.731, 17.232], [0.88, 9.908, 16.719], [8.646, 0.097, 16.981], [6.522, 9.224, 14.21], [5.176, 2.791, 14.305], [6.64, 7.965, 15.867], [1.858, 5.021, 16.951], [1.857, 9.796, 14.284], [10.462, 1.284, 16.829], [0.039, 5.066, 15.106]]}, "structure_after_r2SCAN": {"cell_angstrom": [10.5, 10.5, 28.0], "elements": "O Si O O Si O O O Si O O O Si Si O O Si O O Si Si Si O O O O O O O Si Si O O Si O Si Si O Si O O O O O O O Si O O Si O Si O Si O Si O O O Si O O O Si O O Si Si O O O O O O Hf O O Hf O Hf O Hf O O Hf O O O O O O Hf O O Hf Hf O O Hf O Hf O O O O O O Hf Hf Hf O Hf O Hf Hf O Hf O O O O Hf O O O Hf Hf O O Hf O O O Hf O O Hf O O O Hf O O O O Zr O O Yb Yb O O O Zr O", "tags": "11101001111001111000000001101101110011010000100011111010011010010000101122212222121121212211212111112211211111222112112211221221122212111222122111111111111", "positions_angstrom": [[9.898, 6.983, 12.222], [1.739, 8.633, 15.286], [5.988, 6.182, 9.164], [5.727, 4.44, 7.407], [4.776, 8.79, 11.5], [9.86, 3.636, 6.008], [4.069, 10.345, 7.746], [7.755, 7.576, 10.613], [1.958, 0.719, 14.056], [6.842, 3.824, 9.763], [5.133, 8.218, 12.93], [3.89, 1.062, 5.404], [5.192, 7.603, 6.192], [6.023, 0.941, 10.933], [0.908, 4.427, 9.549], [3.265, 5.697, 9.155], [1.649, 5.831, 9.244], [2.062, 2.992, 5.756], [9.553, 6.292, 6.166], [6.739, 4.906, 8.565], [4.602, 10.347, 6.201], [10.162, 10.208, 6.634], [0.714, 2.523, 7.944], [4.682, 3.587, 5.32], [3.867, 2.398, 7.662], [8.084, 8.596, 13.206], [2.155, 1.301, 12.528], [0.279, 1.008, 5.836], [8.787, 2.119, 9.059], [8.454, 8.583, 9.492], [3.622, 2.554, 6.043], [1.28, 6.785, 10.484], [4.795, 1.509, 11.932], [8.767, 8.121, 11.846], [6.201, 0.14, 6.369], [4.479, 6.776, 9.036], [0.842, 6.303, 11.966], [0.455, 2.047, 10.429], [4.22, 1.172, 8.688], [3.134, 1.225, 9.914], [7.399, 4.626, 5.432], [4.439, 8.884, 5.494], [8.222, 4.952, 7.879], [5.248, 6.187, 5.397], [5.662, 1.285, 9.387], [1.017, 6.368, 7.873], [5.783, 4.693, 5.815], [9.318, 7.638, 8.501], [0.784, 4.569, 12.05], [0.25, 3.654, 10.801], [3.463, 9.757, 11.59], [3.287, 0.839, 11.49], [0.602, 1.348, 14.727], [8.778, 4.847, 6.332], [6.033, 9.853, 11.126], [7.301, 9.563, 6.871], [8.658, 9.953, 6.093], [3.342, 0.989, 14.902], [2.031, 6.467, 13.001], [10.303, 7.266, 7.257], [7.358, 1.764, 11.29], [10.142, 0.188, 8.188], [4.367, 7.405, 7.562], [8.024, 2.866, 10.276], [7.586, 9.566, 8.474], [0.325, 8.695, 6.603], [10.347, 1.604, 8.955], [0.586, 2.57, 6.328], [9.135, 3.739, 11.074], [6.732, 8.081, 6.469], [9.326, 9.292, 10.732], [4.426, 7.85, 10.232], [8.858, 9.046, 20.282], [5.358, 6.324, 20.482], [1.859, 7.798, 21.867], [7.125, -0.22, 18.613], [3.6, 1.402, 22.291], [0.105, -0.039, 20.761], [5.351, 3.794, 20.285], [0.105, 5.21, 20.768], [1.462, 7.021, 17.779], [5.36, 7.797, 21.872], [3.503, 4.939, 18.668], [9.165, 7.337, 17.157], [7.106, -0.04, 20.768], [8.63, 4.876, 16.454], [7.104, 1.399, 22.296], [3.571, -0.243, 18.54], [0.108, 9.093, 22.234], [1.856, 6.323, 20.48], [3.612, 6.061, 15.111], [8.823, 3.576, 18.195], [1.855, 1.074, 20.475], [5.306, 2.488, 16.349], [8.852, 2.546, 21.872], [2.031, 8.859, 18.163], [6.654, 0.741, 14.699], [5.37, 5.371, 16.985], [7.06, 1.017, 16.659], [3.905, 7.701, 18.431], [1.852, 2.545, 21.869], [7.111, 9.093, 22.245], [3.756, 2.526, 18.387], [1.885, 1.78, 17.032], [3.608, 6.654, 22.291], [0.838, 7.297, 15.228], [8.866, 2.308, 16.224], [3.801, 1.15, 16.886], [2.308, 4.951, 14.276], [8.915, 3.68, 14.819], [0.105, 1.399, 22.292], [3.606, 5.21, 20.766], [8.857, 6.324, 20.48], [3.421, 6.28, 17.009], [1.852, 3.464, 18.208], [8.855, 1.076, 20.479], [0.134, 6.0, 16.578], [7.174, 3.666, 14.088], [3.61, 9.096, 22.243], [0.109, 6.651, 22.296], [0.094, 9.965, 18.637], [8.757, 9.003, 18.207], [5.363, 9.044, 20.286], [5.356, 1.072, 20.482], [7.215, 4.964, 18.684], [8.859, 7.797, 21.869], [7.105, 5.209, 20.77], [10.518, 4.891, 18.475], [3.075, 8.398, 16.223], [3.605, -0.04, 20.765], [7.096, 3.842, 22.246], [1.862, 9.045, 20.282], [3.559, 3.597, 13.771], [5.352, 2.548, 21.871], [10.425, 2.36, 18.305], [7.062, 7.72, 18.677], [5.445, 8.895, 18.154], [8.847, 3.796, 20.288], [7.11, 6.65, 22.297], [1.853, 3.794, 20.286], [5.371, 3.744, 18.146], [0.098, 3.842, 22.242], [3.601, 3.845, 22.243], [7.086, 2.488, 18.152], [5.382, -0.124, 16.774], [7.177, 6.409, 17.141], [1.064, 9.645, 16.448], [8.726, -0.214, 16.642], [6.396, 9.048, 14.307], [5.324, 2.542, 14.105], [6.238, 8.004, 16.271], [1.95, 4.712, 16.574], [1.82, 9.573, 13.981], [10.532, 0.963, 16.708], [0.125, 4.715, 14.808]]}, "run_times": ["melt and quench of 2 cells with the learned potential PET-MAD, 64 runs (155 atoms): 2,494 to 3,785 s each on 4 vCPUs (AMD EPYC, Intel Xeon).", "r²SCAN relaxation in VASP, 128 runs (155 atoms): 905 to 5,719 s each on 16 vCPUs (AMD EPYC, Intel Xeon).", "HSE06 single point in VASP, 4 runs (155 atoms): 1,157 to 1,692 s each on 16 vCPUs (AMD EPYC, Intel Xeon)."]}